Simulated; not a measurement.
{"material": "amorphous La₀.₉Zr₀.₁O₀.₉₄N₀.₄ on GaN", "family": "amorphous insulators on GaN and silicon carbide", "design": {"channel": "GaN", "host": "La", "guest": "Zr", "share": 0.1, "nitrogen": 0.3}, "what": "one periodic stack of amorphous La₀.₉Zr₀.₁O₀.₉₄N₀.₄ and GaN(0001), with two interfaces", "formula": "Ga120La37Zr4H18N139O44", "method": "Quenched from the melt with the learned potential PET-MAD, and partly relaxed in r²SCAN with the channel's inner planes held. The barriers use this stack's line-up, HSE06 edges for the channel, and dielectric-dependent PBE0 edges for the vibrating glass. The channel is two mirrored halves, whose backs are capped with hydrogen and face each other across a gap.", "check_against_measurements": {"summary": "Barriers for holes were compared with 18 photoemission values from three groups, mostly of simple oxides on GaN. A change of insulator within one group's values was 0.63 eV off, against 1.03 eV for predicting no change, but among the metal oxides alone it was hardly better than predicting no change. Barriers for electrons failed the same check (1.6 eV off, no better than no change), and oxynitrides, the interface's own dipole and the other properties are unchecked.", "properties": {"barrier for holes": {"bar": "missed, with an error in a change of 0.63 eV, where 0.5 was allowed and predicting no change gives 1.03", "least_change_taken_as_resolved": "0.65 eV"}}, "failed": {"barrier for electrons": "an error in a change of 1.63 eV, against a bar of 0.50 and 1.60 for predicting no change"}}, "known_limit": "Against 12 measured cases on GaN and SiC, ten of this method's conduction edges were within about 0.8 eV, as often high as low. MgO's was about 3 eV too low, and that of an oxide of Al and Ti 1.5 eV too high. So a change in the barrier for electrons between insulators was no better than predicting none.", "caveats": ["By our own rule, a cell is partly crystallised if its cations' strongest Bragg peak is over half a perfect crystal's. Glassy ones have 0.15 to 0.4 of it, and some lie between.", "The hybrid's gaps of these glasses can miss those of real films by about 2 eV either way. Silica's is 9.9 eV against a measured 8.9 (Afanas'ev and Stesmans, 2000), and MgO's barriers on GaN are 2.3 eV for holes and 0.1 for electrons, against a measured 1.2 and 2.8 (Supardan and colleagues, 2019)."], "against_photoemission": "This very pair wasn't compared. In the check's La₂O₃ on GaN, the barrier for holes is 0.97 eV below one group's measured value. Nitrogen moves the valence edge, and this design may miss by another amount.", "quench_ps": 13.8, "partly_crystallised": false, "strongest_bragg_peak_of_the_cations": 0.29, "barriers_ev": {"electrons": 0.931, "holes": -0.942}, "r2scan_gap_at_one_k_point_ev": 0.825, "largest_force_left_ev_angstrom": 0.373, "structure_from_learned_potential": {"lattice_angstrom": [[9.567, 5.524, 0.0], [-9.567, 5.524, 0.0], [0.0, 0.0, 49.68]], "sites_fractional": [["Ga", 0.0098, 0.5012, 0.5687], ["Ga", 0.1558, 0.8288, 0.564], ["Ga", 0.0075, 0.014, 0.5664], ["Ga", 0.1721, 0.3363, 0.5549], ["Ga", 0.3382, 0.678, 0.5659], ["Ga", 0.3496, 0.1643, 0.5656], ["Ga", 0.4905, 0.4922, 0.5676], ["Ga", 0.6744, 0.8318, 0.5683], ["Ga", 0.4849, 0.0168, 0.569], ["Ga", 0.6808, 0.3513, 0.5694], ["Ga", 0.831, 0.6691, 0.5556], ["Ga", 0.8288, 0.1663, 0.5571], ["N", 0.1679, 0.6665, 0.552], ["N", 0.3207, 0.99, 0.5494], ["N", 0.1795, 0.1709, 0.5515], ["N", 0.3352, 0.5098, 0.5511], ["N", 0.5091, 0.8485, 0.5557], ["N", 0.5089, 0.3375, 0.5525], ["N", 0.6568, 0.6602, 0.5513], ["N", 0.8362, 0.0024, 0.5523], ["N", 0.6648, 0.1745, 0.5541], ["N", 0.8472, 0.5069, 0.5516], ["N", 0.9957, 0.8434, 0.5508], ["N", 0.9994, 0.3322, 0.5508], ["Ga", 0.167, 0.6665, 0.513], ["Ga", 0.3324, 0.9985, 0.5116], ["Ga", 0.1688, 0.1639, 0.5117], ["Ga", 0.3374, 0.505, 0.5115], ["Ga", 0.5016, 0.8369, 0.5146], ["Ga", 0.5014, 0.3344, 0.5135], ["Ga", 0.6625, 0.6656, 0.5119], ["Ga", 0.8334, 0.9974, 0.5122], ["Ga", 0.6623, 0.1671, 0.5128], ["Ga", 0.8346, 0.4975, 0.5122], ["Ga", 0.0024, 0.8365, 0.5114], ["Ga", 0.9994, 0.3353, 0.5107], ["N", 0.0, 0.5, 0.4996], ["N", 0.1667, 0.8333, 0.4996], ["N", 0.0, 0.0, 0.4996], ["N", 0.1667, 0.3333, 0.4996], ["N", 0.3333, 0.6667, 0.4996], ["N", 0.3333, 0.1667, 0.4996], ["N", 0.5, 0.5, 0.4996], ["N", 0.6667, 0.8333, 0.4996], ["N", 0.5, 0.0, 0.4996], ["N", 0.6667, 0.3333, 0.4996], ["N", 0.8333, 0.6667, 0.4996], ["N", 0.8333, 0.1667, 0.4996], ["Ga", 0.0, 0.5, 0.4602], ["Ga", 0.1667, 0.8333, 0.4602], ["Ga", 0.0, 0.0, 0.4602], ["Ga", 0.1667, 0.3333, 0.4602], ["Ga", 0.3333, 0.6667, 0.4602], ["Ga", 0.3333, 0.1667, 0.4602], ["Ga", 0.5, 0.5, 0.4602], ["Ga", 0.6667, 0.8333, 0.4602], ["Ga", 0.5, 0.0, 0.4602], ["Ga", 0.6667, 0.3333, 0.4602], ["Ga", 0.8333, 0.6667, 0.4602], ["Ga", 0.8333, 0.1667, 0.4602], ["N", 0.1667, 0.6667, 0.4473], ["N", 0.3333, 1.0, 0.4473], ["N", 0.1667, 0.1667, 0.4473], ["N", 0.3333, 0.5, 0.4473], ["N", 0.5, 0.8333, 0.4473], ["N", 0.5, 0.3333, 0.4473], ["N", 0.6667, 0.6667, 0.4473], ["N", 0.8333, 1.0, 0.4473], ["N", 0.6667, 0.1667, 0.4473], ["N", 0.8333, 0.5, 0.4473], ["N", 0.0, 0.8333, 0.4473], ["N", 1.0, 0.3333, 0.4473], ["Ga", 0.1667, 0.6667, 0.4079], ["Ga", 0.3333, 1.0, 0.4079], ["Ga", 0.1667, 0.1667, 0.4079], ["Ga", 0.3333, 0.5, 0.4079], ["Ga", 0.5, 0.8333, 0.4079], ["Ga", 0.5, 0.3333, 0.4079], ["Ga", 0.6667, 0.6667, 0.4079], ["Ga", 0.8333, 1.0, 0.4079], ["Ga", 0.6667, 0.1667, 0.4079], ["Ga", 0.8333, 0.5, 0.4079], ["Ga", 0.0, 0.8333, 0.4079], ["Ga", 1.0, 0.3333, 0.4079], ["N", 0.0, 0.5, 0.395], ["N", 0.1667, 0.8333, 0.395], ["N", 0.0, 0.0, 0.395], ["N", 0.1667, 0.3333, 0.395], ["N", 0.3333, 0.6667, 0.395], ["N", 0.3333, 0.1667, 0.395], ["N", 0.5, 0.5, 0.395], ["N", 0.6667, 0.8333, 0.395], ["N", 0.5, 0.0, 0.395], ["N", 0.6667, 0.3333, 0.395], ["N", 0.8333, 0.6667, 0.395], ["N", 0.8333, 0.1667, 0.395], ["Ga", 0.0, 0.5, 0.3557], ["Ga", 0.1667, 0.8333, 0.3557], ["Ga", 0.0, 0.0, 0.3557], ["Ga", 0.1667, 0.3333, 0.3557], ["Ga", 0.3333, 0.6667, 0.3557], ["Ga", 0.3333, 0.1667, 0.3557], ["Ga", 0.5, 0.5, 0.3557], ["Ga", 0.6667, 0.8333, 0.3557], ["Ga", 0.5, 0.0, 0.3557], ["Ga", 0.6667, 0.3333, 0.3557], ["Ga", 0.8333, 0.6667, 0.3557], ["Ga", 0.8333, 0.1667, 0.3557], ["N", 0.1667, 0.6667, 0.3428], ["N", 0.3333, 1.0, 0.3428], ["N", 0.1667, 0.1667, 0.3428], ["N", 0.3333, 0.5, 0.3428], ["N", 0.5, 0.8333, 0.3428], ["N", 0.5, 0.3333, 0.3428], ["N", 0.6667, 0.6667, 0.3428], ["N", 0.8333, 1.0, 0.3428], ["N", 0.6667, 0.1667, 0.3428], ["N", 0.8333, 0.5, 0.3428], ["N", 0.0, 0.8333, 0.3428], ["N", 1.0, 0.3333, 0.3428], ["H", 0.3333, 1.0, 0.3222], ["H", 0.1667, 0.1667, 0.3222], ["H", 0.3333, 0.5, 0.3222], ["H", 0.5, 0.8333, 0.3222], ["H", 0.6667, 0.6667, 0.3222], ["H", 0.6667, 0.1667, 0.3222], ["H", 0.8333, 0.5, 0.3222], ["H", 0.0, 0.8333, 0.3222], ["H", 1.0, 0.3333, 0.3222], ["Ga", 0.9934, 0.4943, 0.995], ["Ga", 0.1632, 0.8481, 0.9993], ["Ga", 0.0178, 0.9949, 0.0001], ["Ga", 0.1619, 0.3335, 0.0093], ["Ga", 0.3294, 0.6688, 1.0], ["Ga", 0.3138, 0.1455, 0.999], ["Ga", 0.4789, 0.4832, 0.9992], ["Ga", 0.665, 0.8261, 0.0071], ["Ga", 0.501, 0.9999, 0.9985], ["Ga", 0.6646, 0.3316, 0.0066], ["Ga", 0.8275, 0.6683, 0.9961], ["Ga", 0.836, 0.1585, 0.9992], ["N", 0.16, 0.6697, 0.0101], ["N", 0.3383, 0.9969, 0.014], ["N", 0.1659, 0.1698, 0.0153], ["N", 0.3277, 0.5023, 0.0146], ["N", 0.5007, 0.834, 0.0129], ["N", 0.4888, 0.3196, 0.0115], ["N", 0.6522, 0.6512, 0.0123], ["N", 0.8397, 0.9915, 0.0125], ["N", 0.6701, 0.165, 0.0123], ["N", 0.8303, 0.5016, 0.0117], ["N", 0.9901, 0.8218, 0.0145], ["N", 0.9928, 0.3301, 0.0133], ["Ga", 0.1647, 0.6675, 0.0507], ["Ga", 0.3337, 0.9989, 0.0526], ["Ga", 0.1667, 0.1652, 0.0541], ["Ga", 0.335, 0.5026, 0.0537], ["Ga", 0.4983, 0.8337, 0.0529], ["Ga", 0.4969, 0.3312, 0.0524], ["Ga", 0.6663, 0.6629, 0.0524], ["Ga", 0.8364, 0.0005, 0.0527], ["Ga", 0.6665, 0.1645, 0.0526], ["Ga", 0.8359, 0.5032, 0.0518], ["Ga", 0.9989, 0.8313, 0.0527], ["Ga", 0.9968, 0.3339, 0.053], ["N", 0.0, 0.5, 0.0652], ["N", 0.1667, 0.8333, 0.0652], ["N", 0.0, 0.0, 0.0652], ["N", 0.1667, 0.3333, 0.0652], ["N", 0.3333, 0.6667, 0.0652], ["N", 0.3333, 0.1667, 0.0652], ["N", 0.5, 0.5, 0.0652], ["N", 0.6667, 0.8333, 0.0652], ["N", 0.5, 0.0, 0.0652], ["N", 0.6667, 0.3333, 0.0652], ["N", 0.8333, 0.6667, 0.0652], ["N", 0.8333, 0.1667, 0.0652], ["Ga", 0.0, 0.5, 0.1046], ["Ga", 0.1667, 0.8333, 0.1046], ["Ga", 0.0, 0.0, 0.1046], ["Ga", 0.1667, 0.3333, 0.1046], ["Ga", 0.3333, 0.6667, 0.1046], ["Ga", 0.3333, 0.1667, 0.1046], ["Ga", 0.5, 0.5, 0.1046], ["Ga", 0.6667, 0.8333, 0.1046], ["Ga", 0.5, 0.0, 0.1046], ["Ga", 0.6667, 0.3333, 0.1046], ["Ga", 0.8333, 0.6667, 0.1046], ["Ga", 0.8333, 0.1667, 0.1046], ["N", 0.1667, 0.6667, 0.1174], ["N", 0.3333, 1.0, 0.1174], ["N", 0.1667, 0.1667, 0.1174], ["N", 0.3333, 0.5, 0.1174], ["N", 0.5, 0.8333, 0.1174], ["N", 0.5, 0.3333, 0.1174], ["N", 0.6667, 0.6667, 0.1174], ["N", 0.8333, 1.0, 0.1174], ["N", 0.6667, 0.1667, 0.1174], ["N", 0.8333, 0.5, 0.1174], ["N", 0.0, 0.8333, 0.1174], ["N", 1.0, 0.3333, 0.1174], ["Ga", 0.1667, 0.6667, 0.1568], ["Ga", 0.3333, 1.0, 0.1568], ["Ga", 0.1667, 0.1667, 0.1568], ["Ga", 0.3333, 0.5, 0.1568], ["Ga", 0.5, 0.8333, 0.1568], ["Ga", 0.5, 0.3333, 0.1568], ["Ga", 0.6667, 0.6667, 0.1568], ["Ga", 0.8333, 1.0, 0.1568], ["Ga", 0.6667, 0.1667, 0.1568], ["Ga", 0.8333, 0.5, 0.1568], ["Ga", 0.0, 0.8333, 0.1568], ["Ga", 1.0, 0.3333, 0.1568], ["N", 0.0, 0.5, 0.1697], ["N", 0.1667, 0.8333, 0.1697], ["N", 0.0, 0.0, 0.1697], ["N", 0.1667, 0.3333, 0.1697], ["N", 0.3333, 0.6667, 0.1697], ["N", 0.3333, 0.1667, 0.1697], ["N", 0.5, 0.5, 0.1697], ["N", 0.6667, 0.8333, 0.1697], ["N", 0.5, 0.0, 0.1697], ["N", 0.6667, 0.3333, 0.1697], ["N", 0.8333, 0.6667, 0.1697], ["N", 0.8333, 0.1667, 0.1697], ["Ga", 0.0, 0.5, 0.2091], ["Ga", 0.1667, 0.8333, 0.2091], ["Ga", 0.0, 0.0, 0.2091], ["Ga", 0.1667, 0.3333, 0.2091], ["Ga", 0.3333, 0.6667, 0.2091], ["Ga", 0.3333, 0.1667, 0.2091], ["Ga", 0.5, 0.5, 0.2091], ["Ga", 0.6667, 0.8333, 0.2091], ["Ga", 0.5, 0.0, 0.2091], ["Ga", 0.6667, 0.3333, 0.2091], ["Ga", 0.8333, 0.6667, 0.2091], ["Ga", 0.8333, 0.1667, 0.2091], ["N", 0.1667, 0.6667, 0.222], ["N", 0.3333, 1.0, 0.222], ["N", 0.1667, 0.1667, 0.222], ["N", 0.3333, 0.5, 0.222], ["N", 0.5, 0.8333, 0.222], ["N", 0.5, 0.3333, 0.222], ["N", 0.6667, 0.6667, 0.222], ["N", 0.8333, 1.0, 0.222], ["N", 0.6667, 0.1667, 0.222], ["N", 0.8333, 0.5, 0.222], ["N", 0.0, 0.8333, 0.222], ["N", 1.0, 0.3333, 0.222], ["H", 0.3333, 1.0, 0.2425], ["H", 0.1667, 0.1667, 0.2425], ["H", 0.3333, 0.5, 0.2425], ["H", 0.5, 0.8333, 0.2425], ["H", 0.6667, 0.6667, 0.2425], ["H", 0.6667, 0.1667, 0.2425], ["H", 0.8333, 0.5, 0.2425], ["H", 0.0, 0.8333, 0.2425], ["H", 1.0, 0.3333, 0.2425], ["N", 0.2496, 0.4632, 0.7962], ["La", 0.1873, 0.3735, 0.6199], ["O", 0.4832, 0.0459, 0.8262], ["O", 0.6995, 0.2932, 0.7644], ["La", 0.8523, 0.003, 0.6336], ["N", 0.182, 0.3666, 0.8566], ["O", 0.3758, 0.7468, 0.7667], ["O", 0.6574, 0.5633, 0.6511], ["N", 0.4262, 0.4518, 0.6034], ["O", 0.8289, 0.1138, 0.964], ["N", 0.732, 0.8099, 0.6031], ["N", 0.0397, 0.8666, 0.7282], ["O", 0.689, 0.6726, 0.7173], ["Zr", 0.3441, 0.3724, 0.8797], ["La", 0.1881, 0.5268, 0.7554], ["La", 0.3966, 0.9982, 0.8713], ["O", 0.6088, 0.8834, 0.7226], ["O", 0.1973, 0.2605, 0.9127], ["La", 0.2261, 0.3086, 0.6894], ["N", 0.093, 0.7888, 0.6003], ["N", 0.738, 0.4175, 0.6054], ["La", 0.4844, 0.4955, 0.812], ["O", 0.9969, 0.2428, 0.6492], ["N", 0.0525, 0.4719, 0.6046], ["La", 0.6608, 0.4747, 0.6911], ["O", 0.5281, 0.0453, 0.9077], ["La", 0.5837, 0.7225, 0.7551], ["O", 0.0136, 0.9782, 0.9082], ["O", 0.3064, 0.5121, 0.6585], ["O", 0.27, 0.0586, 0.7728], ["O", 0.6529, 0.0163, 0.7851], ["La", 0.8663, 0.3669, 0.6393], ["O", 0.3085, 0.1592, 0.8743], ["La", 0.237, 0.0758, 0.9246], ["La", 0.4647, 0.2748, 0.7551], ["N", 0.403, 0.5458, 0.9029], ["O", 0.2587, 0.8604, 0.648], ["La", 0.1979, 0.0134, 0.626], ["Zr", 0.7251, 0.4936, 0.8801], ["La", 0.2725, 0.0852, 0.8185], ["O", 0.1696, 0.6003, 0.9137], ["O", 0.0783, 0.6528, 0.7605], ["N", 0.3262, 0.1934, 0.6637], ["La", 0.7022, 0.1106, 0.7399], ["La", 0.6793, 0.2285, 0.8069], ["N", 0.9749, 0.4548, 0.9585], ["La", 0.844, 0.6729, 0.6202], ["La", 0.4289, 0.8247, 0.8111], ["O", 0.9901, 0.6037, 0.6476], ["La", 0.2683, 0.879, 0.7462], ["O", 0.344, 0.6615, 0.9637], ["O", 0.0501, 0.0836, 0.6018], ["N", 0.8217, 0.7048, 0.9594], ["O", 0.9116, 0.1112, 0.7249], ["La", 0.0027, 0.822, 0.8725], ["O", 0.8301, 0.8527, 0.7711], ["O", 0.8947, 0.2349, 0.8198], ["La", 0.6008, 0.5648, 0.9355], ["O", 0.0802, 0.1242, 0.8055], ["La", 0.8415, 0.9353, 0.9398], ["O", 0.3976, 0.777, 0.8605], ["O", 0.5879, 0.7502, 0.8172], ["La", 0.7154, 0.2014, 0.9346], ["La", 0.4152, 0.7229, 0.6909], ["O", 0.5804, 0.5202, 0.7688], ["N", 0.5435, 0.4787, 0.8588], ["O", 0.8702, 0.9322, 0.8537], ["Zr", 0.1685, 0.6899, 0.6216], ["O", 0.2645, 0.2447, 0.7298], ["La", 0.7998, 0.8902, 0.6977], ["N", 0.6456, 0.8671, 0.6625], ["O", 0.413, 0.4298, 0.9646], ["O", 0.3284, 0.537, 0.7204], ["O", 0.8401, 0.1262, 0.9091], ["N", 0.7687, 0.6787, 0.8934], ["La", 0.1763, 0.5934, 0.8705], ["N", 0.4193, 0.1074, 0.5975], ["La", 0.4399, 0.0665, 0.6798], ["La", 0.0659, 0.7677, 0.6855], ["O", 0.9406, 0.5731, 0.8728], ["O", 0.6247, 0.81, 0.9237], ["O", 0.1835, 0.8722, 0.84], ["O", 0.8734, 0.5639, 0.7065], ["O", 0.6506, 0.2816, 0.6659], ["La", 0.8777, 0.661, 0.7499], ["N", 0.7018, 0.4148, 0.9177], ["O", 0.2015, 0.8723, 0.903], ["O", 0.9572, 0.8823, 0.6541], ["N", 0.2891, 0.8293, 0.7024], ["La", 0.5998, 0.7269, 0.8745], ["O", 0.3417, 0.6915, 0.6038], ["N", 0.1642, 0.004, 0.9737], ["O", 0.4926, 0.1171, 0.7253], ["La", 0.9557, 0.6082, 0.9315], ["La", 0.522, 0.6745, 0.6297], ["La", 0.2096, 0.4489, 0.9397], ["O", 0.481, 0.2829, 0.8034], ["La", 0.5166, 0.3235, 0.6262], ["O", 0.5048, 0.0095, 0.962], ["La", 0.99, 0.1407, 0.8807], ["La", 0.421, 0.8239, 0.9298], ["Zr", 0.1029, 0.3085, 0.8184], ["La", 0.8161, 0.963, 0.8096], ["La", 0.063, 0.0592, 0.7515]]}, "structure_after_r2scan": {"lattice_angstrom": [[9.567, 5.524, 0.0], [-9.567, 5.524, 0.0], [0.0, 0.0, 49.68]], "sites_fractional": [["Ga", 0.0107, 0.5011, 0.5691], ["Ga", 0.1562, 0.8284, 0.5643], ["Ga", 0.0084, 0.0141, 0.5664], ["Ga", 0.173, 0.3386, 0.5571], ["Ga", 0.3389, 0.6785, 0.5659], ["Ga", 0.3503, 0.1646, 0.566], ["Ga", 0.4901, 0.4914, 0.5676], ["Ga", 0.6747, 0.8304, 0.5681], ["Ga", 0.4845, 0.0169, 0.5694], ["Ga", 0.6815, 0.352, 0.5697], ["Ga", 0.8314, 0.6706, 0.5569], ["Ga", 0.8303, 0.1676, 0.5575], ["N", 0.1688, 0.667, 0.5519], ["N", 0.321, 0.9901, 0.5494], ["N", 0.1803, 0.1731, 0.5517], ["N", 0.3356, 0.5106, 0.551], ["N", 0.5102, 0.8487, 0.5553], ["N", 0.5093, 0.3373, 0.5523], ["N", 0.6573, 0.6594, 0.551], ["N", 0.837, 0.003, 0.5523], ["N", 0.6656, 0.1745, 0.554], ["N", 0.8481, 0.5089, 0.5519], ["N", 0.9963, 0.8437, 0.5509], ["N", 0.0004, 0.3327, 0.5506], ["Ga", 0.1672, 0.6665, 0.5133], ["Ga", 0.3321, 0.9984, 0.5119], ["Ga", 0.1694, 0.1653, 0.5123], ["Ga", 0.3367, 0.5045, 0.512], ["Ga", 0.5017, 0.8371, 0.5149], ["Ga", 0.5015, 0.3344, 0.5137], ["Ga", 0.6628, 0.6651, 0.5121], ["Ga", 0.8334, 0.9977, 0.5125], ["Ga", 0.6623, 0.1672, 0.5132], ["Ga", 0.835, 0.4985, 0.5128], ["Ga", 0.0021, 0.8362, 0.5118], ["Ga", 0.0001, 0.3354, 0.5112], ["N", 0.0, 0.5, 0.4996], ["N", 0.1667, 0.8333, 0.4996], ["N", 0.0, 0.0, 0.4996], ["N", 0.1667, 0.3333, 0.4996], ["N", 0.3333, 0.6667, 0.4996], ["N", 0.3333, 0.1667, 0.4996], ["N", 0.5, 0.5, 0.4996], ["N", 0.6667, 0.8333, 0.4996], ["N", 0.5, 0.0, 0.4996], ["N", 0.6667, 0.3333, 0.4996], ["N", 0.8333, 0.6667, 0.4996], ["N", 0.8333, 0.1667, 0.4996], ["Ga", 0.0, 0.5, 0.4602], ["Ga", 0.1667, 0.8333, 0.4602], ["Ga", 0.0, 0.0, 0.4602], ["Ga", 0.1667, 0.3333, 0.4602], ["Ga", 0.3333, 0.6667, 0.4602], ["Ga", 0.3333, 0.1667, 0.4602], ["Ga", 0.5, 0.5, 0.4602], ["Ga", 0.6667, 0.8333, 0.4602], ["Ga", 0.5, 0.0, 0.4602], ["Ga", 0.6667, 0.3333, 0.4602], ["Ga", 0.8333, 0.6667, 0.4602], ["Ga", 0.8333, 0.1667, 0.4602], ["N", 0.1667, 0.6667, 0.4473], ["N", 0.3333, 1.0, 0.4473], ["N", 0.1667, 0.1667, 0.4473], ["N", 0.3333, 0.5, 0.4473], ["N", 0.5, 0.8333, 0.4473], ["N", 0.5, 0.3333, 0.4473], ["N", 0.6667, 0.6667, 0.4473], ["N", 0.8333, 1.0, 0.4473], ["N", 0.6667, 0.1667, 0.4473], ["N", 0.8333, 0.5, 0.4473], ["N", 0.0, 0.8333, 0.4473], ["N", 1.0, 0.3333, 0.4473], ["Ga", 0.1667, 0.6667, 0.4079], ["Ga", 0.3333, 1.0, 0.4079], ["Ga", 0.1667, 0.1667, 0.4079], ["Ga", 0.3333, 0.5, 0.4079], ["Ga", 0.5, 0.8333, 0.4079], ["Ga", 0.5, 0.3333, 0.4079], ["Ga", 0.6667, 0.6667, 0.4079], ["Ga", 0.8333, 1.0, 0.4079], ["Ga", 0.6667, 0.1667, 0.4079], ["Ga", 0.8333, 0.5, 0.4079], ["Ga", 0.0, 0.8333, 0.4079], ["Ga", 1.0, 0.3333, 0.4079], ["N", 0.0, 0.5, 0.395], ["N", 0.1667, 0.8333, 0.395], ["N", 0.0, 0.0, 0.395], ["N", 0.1667, 0.3333, 0.395], ["N", 0.3333, 0.6667, 0.395], ["N", 0.3333, 0.1667, 0.395], ["N", 0.5, 0.5, 0.395], ["N", 0.6667, 0.8333, 0.395], ["N", 0.5, 0.0, 0.395], ["N", 0.6667, 0.3333, 0.395], ["N", 0.8333, 0.6667, 0.395], ["N", 0.8333, 0.1667, 0.395], ["Ga", 0.0, 0.5, 0.3557], ["Ga", 0.1667, 0.8333, 0.3557], ["Ga", 0.0, 0.0, 0.3557], ["Ga", 0.1667, 0.3333, 0.3557], ["Ga", 0.3333, 0.6667, 0.3557], ["Ga", 0.3333, 0.1667, 0.3557], ["Ga", 0.5, 0.5, 0.3557], ["Ga", 0.6667, 0.8333, 0.3557], ["Ga", 0.5, 0.0, 0.3557], ["Ga", 0.6667, 0.3333, 0.3557], ["Ga", 0.8333, 0.6667, 0.3557], ["Ga", 0.8333, 0.1667, 0.3557], ["N", 0.1667, 0.6667, 0.3428], ["N", 0.3333, 1.0, 0.3428], ["N", 0.1667, 0.1667, 0.3428], ["N", 0.3333, 0.5, 0.3428], ["N", 0.5, 0.8333, 0.3428], ["N", 0.5, 0.3333, 0.3428], ["N", 0.6667, 0.6667, 0.3428], ["N", 0.8333, 1.0, 0.3428], ["N", 0.6667, 0.1667, 0.3428], ["N", 0.8333, 0.5, 0.3428], ["N", 0.0, 0.8333, 0.3428], ["N", 1.0, 0.3333, 0.3428], ["H", 0.3333, 1.0, 0.3222], ["H", 0.1667, 0.1667, 0.3222], ["H", 0.3333, 0.5, 0.3222], ["H", 0.5, 0.8333, 0.3222], ["H", 0.6667, 0.6667, 0.3222], ["H", 0.6667, 0.1667, 0.3222], ["H", 0.8333, 0.5, 0.3222], ["H", 0.0, 0.8333, 0.3222], ["H", 1.0, 0.3333, 0.3222], ["Ga", 0.9861, 0.4886, 0.9955], ["Ga", 0.1642, 0.8481, 0.9992], ["Ga", 0.0194, 0.9949, 0.0004], ["Ga", 0.164, 0.3337, 0.0089], ["Ga", 0.3317, 0.6683, 0.999], ["Ga", 0.3163, 0.1461, 0.9989], ["Ga", 0.4857, 0.4866, 0.999], ["Ga", 0.6694, 0.832, 0.0052], ["Ga", 0.4982, 0.9998, 0.9971], ["Ga", 0.6696, 0.3319, 0.0046], ["Ga", 0.8305, 0.6684, 0.9964], ["Ga", 0.8335, 0.156, 0.998], ["N", 0.1601, 0.6673, 0.0095], ["N", 0.338, 0.9965, 0.0143], ["N", 0.1686, 0.1706, 0.0152], ["N", 0.3305, 0.502, 0.0142], ["N", 0.5024, 0.8358, 0.0122], ["N", 0.4929, 0.3204, 0.0114], ["N", 0.6556, 0.6563, 0.0121], ["N", 0.844, 0.9941, 0.0132], ["N", 0.6687, 0.1628, 0.0119], ["N", 0.8302, 0.5025, 0.013], ["N", 0.9931, 0.823, 0.0149], ["N", 0.9932, 0.3269, 0.013], ["Ga", 0.1646, 0.6675, 0.0501], ["Ga", 0.3339, 0.9989, 0.0524], ["Ga", 0.1668, 0.1653, 0.0539], ["Ga", 0.3352, 0.5028, 0.0533], ["Ga", 0.499, 0.8342, 0.052], ["Ga", 0.4978, 0.331, 0.0518], ["Ga", 0.6665, 0.6641, 0.0518], ["Ga", 0.8364, 0.0003, 0.0524], ["Ga", 0.6662, 0.1645, 0.0518], ["Ga", 0.8348, 0.5028, 0.052], ["Ga", 0.999, 0.8313, 0.0527], ["Ga", 0.9965, 0.3332, 0.0525], ["N", 0.0, 0.5, 0.0652], ["N", 0.1667, 0.8333, 0.0652], ["N", 0.0, 0.0, 0.0652], ["N", 0.1667, 0.3333, 0.0652], ["N", 0.3333, 0.6667, 0.0652], ["N", 0.3333, 0.1667, 0.0652], ["N", 0.5, 0.5, 0.0652], ["N", 0.6667, 0.8333, 0.0652], ["N", 0.5, 0.0, 0.0652], ["N", 0.6667, 0.3333, 0.0652], ["N", 0.8333, 0.6667, 0.0652], ["N", 0.8333, 0.1667, 0.0652], ["Ga", 0.0, 0.5, 0.1046], ["Ga", 0.1667, 0.8333, 0.1046], ["Ga", 0.0, 0.0, 0.1046], ["Ga", 0.1667, 0.3333, 0.1046], ["Ga", 0.3333, 0.6667, 0.1046], ["Ga", 0.3333, 0.1667, 0.1046], ["Ga", 0.5, 0.5, 0.1046], ["Ga", 0.6667, 0.8333, 0.1046], ["Ga", 0.5, 0.0, 0.1046], ["Ga", 0.6667, 0.3333, 0.1046], ["Ga", 0.8333, 0.6667, 0.1046], ["Ga", 0.8333, 0.1667, 0.1046], ["N", 0.1667, 0.6667, 0.1174], ["N", 0.3333, 1.0, 0.1174], ["N", 0.1667, 0.1667, 0.1174], ["N", 0.3333, 0.5, 0.1174], ["N", 0.5, 0.8333, 0.1174], ["N", 0.5, 0.3333, 0.1174], ["N", 0.6667, 0.6667, 0.1174], ["N", 0.8333, 1.0, 0.1174], ["N", 0.6667, 0.1667, 0.1174], ["N", 0.8333, 0.5, 0.1174], ["N", 0.0, 0.8333, 0.1174], ["N", 1.0, 0.3333, 0.1174], ["Ga", 0.1667, 0.6667, 0.1568], ["Ga", 0.3333, 1.0, 0.1568], ["Ga", 0.1667, 0.1667, 0.1568], ["Ga", 0.3333, 0.5, 0.1568], ["Ga", 0.5, 0.8333, 0.1568], ["Ga", 0.5, 0.3333, 0.1568], ["Ga", 0.6667, 0.6667, 0.1568], ["Ga", 0.8333, 1.0, 0.1568], ["Ga", 0.6667, 0.1667, 0.1568], ["Ga", 0.8333, 0.5, 0.1568], ["Ga", 0.0, 0.8333, 0.1568], ["Ga", 1.0, 0.3333, 0.1568], ["N", 0.0, 0.5, 0.1697], ["N", 0.1667, 0.8333, 0.1697], ["N", 0.0, 0.0, 0.1697], ["N", 0.1667, 0.3333, 0.1697], ["N", 0.3333, 0.6667, 0.1697], ["N", 0.3333, 0.1667, 0.1697], ["N", 0.5, 0.5, 0.1697], ["N", 0.6667, 0.8333, 0.1697], ["N", 0.5, 0.0, 0.1697], ["N", 0.6667, 0.3333, 0.1697], ["N", 0.8333, 0.6667, 0.1697], ["N", 0.8333, 0.1667, 0.1697], ["Ga", 0.0, 0.5, 0.2091], ["Ga", 0.1667, 0.8333, 0.2091], ["Ga", 0.0, 0.0, 0.2091], ["Ga", 0.1667, 0.3333, 0.2091], ["Ga", 0.3333, 0.6667, 0.2091], ["Ga", 0.3333, 0.1667, 0.2091], ["Ga", 0.5, 0.5, 0.2091], ["Ga", 0.6667, 0.8333, 0.2091], ["Ga", 0.5, 0.0, 0.2091], ["Ga", 0.6667, 0.3333, 0.2091], ["Ga", 0.8333, 0.6667, 0.2091], ["Ga", 0.8333, 0.1667, 0.2091], ["N", 0.1667, 0.6667, 0.222], ["N", 0.3333, 1.0, 0.222], ["N", 0.1667, 0.1667, 0.222], ["N", 0.3333, 0.5, 0.222], ["N", 0.5, 0.8333, 0.222], ["N", 0.5, 0.3333, 0.222], ["N", 0.6667, 0.6667, 0.222], ["N", 0.8333, 1.0, 0.222], ["N", 0.6667, 0.1667, 0.222], ["N", 0.8333, 0.5, 0.222], ["N", 0.0, 0.8333, 0.222], ["N", 1.0, 0.3333, 0.222], ["H", 0.3333, 1.0, 0.2425], ["H", 0.1667, 0.1667, 0.2425], ["H", 0.3333, 0.5, 0.2425], ["H", 0.5, 0.8333, 0.2425], ["H", 0.6667, 0.6667, 0.2425], ["H", 0.6667, 0.1667, 0.2425], ["H", 0.8333, 0.5, 0.2425], ["H", 0.0, 0.8333, 0.2425], ["H", 1.0, 0.3333, 0.2425], ["N", 0.2736, 0.4884, 0.8017], ["La", 0.1886, 0.3677, 0.6227], ["O", 0.4971, 0.0221, 0.824], ["O", 0.7224, 0.297, 0.7641], ["La", 0.8474, 0.0029, 0.6325], ["N", 0.1987, 0.3581, 0.859], ["O", 0.3965, 0.7442, 0.766], ["O", 0.6539, 0.5593, 0.6517], ["N", 0.4214, 0.4475, 0.6029], ["O", 0.7952, 0.0712, 0.9654], ["N", 0.7332, 0.8028, 0.6022], ["N", 0.0569, 0.8632, 0.7286], ["O", 0.6988, 0.677, 0.7177], ["Zr", 0.3664, 0.3648, 0.8797], ["La", 0.2032, 0.5252, 0.7576], ["La", 0.4184, 0.9936, 0.8697], ["O", 0.631, 0.8936, 0.7223], ["O", 0.24, 0.2493, 0.9139], ["La", 0.2132, 0.2983, 0.6919], ["N", 0.0919, 0.7849, 0.6003], ["N", 0.7375, 0.4122, 0.6055], ["La", 0.5041, 0.4938, 0.8117], ["O", 0.9912, 0.2387, 0.6503], ["N", 0.0598, 0.4679, 0.6039], ["La", 0.6607, 0.4735, 0.6923], ["O", 0.5529, 0.036, 0.9062], ["La", 0.6197, 0.746, 0.7571], ["O", 0.0423, 0.9668, 0.9095], ["O", 0.3126, 0.5159, 0.6584], ["O", 0.2865, 0.0594, 0.7721], ["O", 0.7029, 0.0294, 0.7807], ["La", 0.8649, 0.3638, 0.6397], ["O", 0.3162, 0.1471, 0.8697], ["La", 0.2645, 0.0596, 0.927], ["La", 0.4825, 0.2739, 0.7555], ["N", 0.4094, 0.5369, 0.9039], ["O", 0.2561, 0.8571, 0.6479], ["La", 0.1933, 0.0098, 0.6271], ["Zr", 0.7435, 0.4915, 0.8789], ["La", 0.2873, 0.0767, 0.8181], ["O", 0.162, 0.5741, 0.9167], ["O", 0.0934, 0.6511, 0.7615], ["N", 0.3193, 0.1864, 0.6631], ["La", 0.7316, 0.1255, 0.7365], ["La", 0.6949, 0.2124, 0.8053], ["N", 0.9186, 0.4177, 0.9616], ["La", 0.8451, 0.674, 0.6223], ["La", 0.4126, 0.7832, 0.8128], ["O", 0.9939, 0.6005, 0.6475], ["La", 0.2843, 0.8756, 0.7463], ["O", 0.3495, 0.6573, 0.9633], ["O", 0.049, 0.0819, 0.6015], ["N", 0.8321, 0.704, 0.9599], ["O", 0.947, 0.1186, 0.7209], ["La", 0.0274, 0.816, 0.8727], ["O", 0.858, 0.855, 0.7734], ["O", 0.9131, 0.2339, 0.8217], ["La", 0.6172, 0.5613, 0.9338], ["O", 0.1026, 0.1305, 0.8073], ["La", 0.8576, 0.9272, 0.9384], ["O", 0.415, 0.7679, 0.8633], ["O", 0.6038, 0.7523, 0.8177], ["La", 0.7319, 0.1981, 0.9333], ["La", 0.426, 0.7183, 0.6936], ["O", 0.6007, 0.5267, 0.7691], ["N", 0.563, 0.4802, 0.859], ["O", 0.8817, 0.9228, 0.8556], ["Zr", 0.1704, 0.6886, 0.6216], ["O", 0.2836, 0.2457, 0.7306], ["La", 0.8139, 0.8904, 0.6959], ["N", 0.6549, 0.8641, 0.6612], ["O", 0.4301, 0.4324, 0.9644], ["O", 0.3047, 0.515, 0.7182], ["O", 0.8946, 0.1492, 0.9123], ["N", 0.7892, 0.6749, 0.8939], ["La", 0.193, 0.5825, 0.8731], ["N", 0.4201, 0.1072, 0.5976], ["La", 0.4395, 0.0659, 0.68], ["La", 0.0751, 0.7616, 0.6862], ["O", 0.9598, 0.5697, 0.8731], ["O", 0.6406, 0.8052, 0.9221], ["O", 0.2036, 0.8563, 0.8404], ["O", 0.876, 0.5588, 0.7068], ["O", 0.6509, 0.2828, 0.6655], ["La", 0.8911, 0.657, 0.7502], ["N", 0.7078, 0.4048, 0.9158], ["O", 0.2362, 0.8626, 0.9036], ["O", 0.9578, 0.8799, 0.6534], ["N", 0.3012, 0.827, 0.7027], ["La", 0.6247, 0.7301, 0.8728], ["O", 0.3474, 0.7026, 0.6032], ["N", 0.1649, 0.0038, 0.9737], ["O", 0.516, 0.1272, 0.7242], ["La", 0.9581, 0.5911, 0.9318], ["La", 0.5203, 0.6727, 0.6296], ["La", 0.239, 0.436, 0.9379], ["O", 0.4957, 0.2772, 0.8043], ["La", 0.5163, 0.3228, 0.627], ["O", 0.4805, 0.0071, 0.9608], ["La", 0.022, 0.1323, 0.8814], ["La", 0.4313, 0.8165, 0.9282], ["Zr", 0.122, 0.3128, 0.8204], ["La", 0.8376, 0.9678, 0.8105], ["La", 0.0804, 0.0555, 0.7512]]}, "definitions": "The barrier for holes is the channel's valence edge less the insulator's, and that for electrons is the insulator's conduction edge less the channel's. By our own rule, the glass's valence edge passes over one filled level for every 20 anions, which in oxides usually puts it 0.2 to 0.7 eV under the highest, and with nitrogen can put it further. Its conduction edge passes over up to as many empty levels that are spread over fewer than ten atoms.", "run_times": ["r²SCAN and HSE06 on the channel's crystal (4 atoms): 11 s on 16 vCPUs (Intel Xeon).", "melt, quench and vibrations of the glass with PET-MAD, 6 runs (94 atoms): 855 to 1,667 s each on 4 vCPUs (AMD EPYC, Intel Xeon).", "r²SCAN relaxation of the glass in the DFT code, 6 runs (94 atoms): 215 to 1,135 s each on 16 vCPUs (AMD EPYC, Intel Xeon).", "levels of the glass in the DFT code, once with HSE06 and twice with dielectric-dependent PBE0, 6 runs (94 atoms): 375 to 855 s each on 16 vCPUs (AMD EPYC, Intel Xeon).", "melt and quench of the insulator on the channel with PET-MAD, 10 runs (272 atoms): 730 to 1,645 s each on 16 vCPUs (AMD EPYC, Intel Xeon).", "r²SCAN relaxation of the stack in the DFT code, 10 runs (362 atoms): 528 to 1,368 s each on 16 vCPUs (AMD EPYC)."]}